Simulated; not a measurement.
{"formula": "NiPt2Cu2", "space_group": "C2/m", "property": "orbital make-up of the electronic states", "method": {"name": "r²SCAN, with Löwdin's projections of the states", "program": "our DFT code", "known_error": "In our tests on 61 crystals, our DFT code and VASP agreed within 0.05 eV on a centre and 1 point on a share nine times in ten, but another choice of orbitals often changes a share by 10 to 60% of itself, and typically moves a centre by 0.1 eV, or by 0.3 for an early metal's d and 0.7 for a metal's p."}, "notes": ["Our DFT code projects the states on free atoms' orbitals, made orthogonal by Löwdin's method, and our own script averages over energy, so counts and shares are approximate.", "A shell's centre is the mean energy of the middle 80% of its filled states, over all its element's atoms, and its marks are the means around their 10% and 90% points. Its count includes its share of the bonds, so a formally empty shell has one too.", "Energies are from the Fermi level, and states are counted down to −12 eV. A shell may have gaps between its marks, so its centre is a mean and needn't be a level. Weight in a distant band can pull a mark far out, and the centre too.", "Densities of states are of both spins, and are converged to about 5%, except beside narrow peaks and in dips. Those at the Fermi level are averaged over about 0.1 eV, so beside a steep edge they take in its tail.", "The rest of the states lies in shells that aren't named, such as most elements' outer s, or in no orbital, as between the atoms. Most metals' empty p shells aren't projected on, so their neighbours' counts and shares take in part of that weight.", "These states are calculated without spin–orbit coupling, which would split Pt 5d.", "The remaining notes are on the crystal's structure and ground state.", "r²SCAN can give a metal moments that are too large, or that the real one lacks, and can choose the wrong order."], "structure": {"cell": {"a": 8.161, "b": 3.786, "c": 5.773, "beta": 133.15}, "sites": [["Ni", "2a", 0, 0, 0], ["Pt", "4i", 0.4048, 0, 0.1982], ["Cu", "4i", 0.1967, 0, 0.5921]], "relaxed_in": "r²SCAN", "starting_structure": "a calculated one from the Alexandria database"}, "values": {"filled_shells": {"Ni 3d": {"electrons_per_atom": 8.8, "centre_eV": -1.91, "lower_mark_eV": -4.2, "upper_mark_eV": -0.6}, "Pt 5d": {"electrons_per_atom": 9.1, "centre_eV": -3.44, "lower_mark_eV": -5.7, "upper_mark_eV": -0.8}, "Cu 3d": {"electrons_per_atom": 9.7, "centre_eV": -2.61, "lower_mark_eV": -4.4, "upper_mark_eV": -1.2}}, "states_at_the_fermi_level_per_eV_per_atom": 0.62, "mean_states_per_eV_per_atom_in_ranges_from_the_fermi_level": {"−1.5 to 0 eV": 1.53, "−0.3 to 0 eV": 0.8, "0 to 0.3 eV": 0.56, "0 to 1.5 eV": 0.42}, "shares_at_the_fermi_level_percent": {"Pt 5d": 40, "Ni 3d": 30, "Cu 3d": 13, "the rest": 17}, "states_at_the_fermi_level_per_eV_per_atom_of_its_element": {"Ni 3d": 0.94, "Pt 5d": 0.62, "Cu 3d": 0.2}}, "ground_state": {"method": "r²SCAN", "program": "our DFT code", "energy_above_hull_meV_per_atom": 47, "magnetic_order": "ferromagnetic"}, "notes_on_the_results": {"notes": ["Within 1.5 eV of the Fermi level the density of states, per eV and atom and averaged over about 0.1 eV, is highest (2.12) at −1.35 eV. Within 1.5 eV of the Fermi level it is lowest (0.29) at the upper end of that range."]}, "run_times": {"this_property": ["Our DFT code, r²SCAN single point with density of states (5 atoms, 11×11×11 k-mesh, 21×21×21 k-mesh for the density of states, spin-polarised): 1.8 min on 16 vCPUs (Intel Xeon)."]}}